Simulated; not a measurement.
{"fragment": "N2", "formula": "N2", "face": "W(110)", "about": "Part of a network of reactions for the thermal atomic layer deposition of W on itself. The slab was cut from the crystal at rev-vdW-DF2's lattice (a = 3.172 Å), and is 6.7 Å thick, with its lowest 50% of atoms held. In rev-vdW-DF2's tests of this slab with Cl, CO and an adatom, a finer k-mesh than the energies' moved an energy of adsorption by up to 0.04 eV (2.1%), a wider cell (where the site was the same) by 0.010 eV (0.5%), and more held layers by 0.02 eV (0.8%), where the percentages are of those energies' mean size.", "method": "Plane-wave PAW DFT. rev-vdW-DF2 made the structures and vibrations, from starts that learned potentials proposed, and r²SCAN+rVV10, optB88-vdW and RPBE are single points on those structures. optB88-vdW is close kin to rev-vdW-DF2, so their agreement shows little, and RPBE has no dispersion, so it binds large fragments too weakly. A star marks what is adsorbed. Each fragment is alone in its cell on a clean face, where a film that grows is crowded and rough. Energies are electronic, with no zero-point energy unless they say so. The slab is W64, with its lowest 32 atoms held, in a cell of 1.14 nm² by 22.5 Å, with a dipole correction. Its k-mesh is 3×3 for structures and 3×3 for energies, which are extrapolated from a Gaussian smearing of 0.2 eV. Each energy had a search for lower electronic states. rev-vdW-DF2's also tested for a magnet, and the other methods have spin only where it found one. Free molecules and solids were relaxed in rev-vdW-DF2 too, in cells and meshes of their own, and each method has one cutoff for them and the slab. Atoms count as bonded within 1.22 times the sum of their covalent radii plus 0.1 Å, and hollows of different stacking aren't told apart. Wavenumbers are with the slab held still, so by the reduced mass the stretch of a bond to one of its atoms is too low, by up to about half where that atom is much the lighter.", "search": "The learned potential PET-MAD relaxed 40 starts, which were made by docking it at random sites. It then tried 16 changes to the lowest. Another learned potential relaxed 48 more starts. DFT relaxed 2 of the proposed structures.", "known_errors": ["Against 9 binding energies of H, O and small molecules on Ru, Rh and Ir, derived from measurements, the mean absolute error was 0.33 eV (29% of the mean size) in rev-vdW-DF2, 0.49 (43%) in r²SCAN+rVV10, 0.33 (29%) in optB88-vdW and 0.29 (25%) in RPBE. In rev-vdW-DF2, all of them were too strong. RPBE's error is mostly that of NH₃ and two alkanes, which it binds too weakly or not at all. In rev-vdW-DF2, 7 differences between them of over 0.2 eV (0.61 on average) were 25% off, and 100% had the right sign. So rev-vdW-DF2 missed our pass mark (0.2 eV and 25%, with differences under 50% off and 85% right in sign). Trends between faces are barely tested. No measured case had a halogen, a precursor or a large ligand, or was on Mo or a compound.", "A random 75 early fragments were searched again, about three times as hard and from another seed. In rev-vdW-DF2 that found a state over 0.1 eV lower (3% of a mean formation energy) in 6 of them, by at most 0.8 eV. The larger ones among them had had about 50 to 65 starts on PET-MAD, where later ones have 112."], "adsorption_energy_eV": {"reaction": "N2(g) → N2*", "rev-vdW-DF2": -1.7, "r²SCAN+rVV10": -2.02, "optB88-vdW": -1.55, "RPBE": -0.9, "range": "1.12 eV, 73% of their mean size (0.47 eV without RPBE)", "signs": "agree"}, "formation_energy_eV": {"reaction": "2 NH3(g) → N2* + 3 H2(g)", "rev-vdW-DF2": -0.02, "r²SCAN+rVV10": -0.03, "optB88-vdW": 0.0, "RPBE": 0.71, "range": "0.74 eV, 389% of their mean size (0.03 eV without RPBE)", "signs": "too near zero to tell"}, "desorption": {"about": "Whole, by detailed balance with an ideal gas, assuming that every collision sticks with no barrier, on 15 sites a nm². It may react sooner. The adsorbate's atoms vibrate harmonically on a rigid slab, with imaginary modes and those under 50 cm⁻¹ raised to that, which understates the entropy of what is loosely bound.", "°C": [200, 300, 400], "rev-vdW-DF2_zero_point_change_on_adsorbing_eV": 0.02, "free_energy_of_adsorption_at_10_Pa_eV": {"rev-vdW-DF2": [-0.55, -0.3, -0.06], "r²SCAN+rVV10": [-0.87, -0.63, -0.39], "optB88-vdW": [-0.39, -0.15, 0.09], "RPBE": [0.26, 0.5, 0.74]}, "log10_rate_constant_per_s": {"rev-vdW-DF2": [-1.6, 1.5, 3.6], "r²SCAN+rVV10": [-5.1, -1.4, 1.2], "optB88-vdW": [0.0, 2.8, 4.8], "RPBE": [6.9, 8.5, 9.7], "range": [12.0, 9.9, 8.5], "range_without_RPBE": [5.1, 4.2, 3.6]}}, "in_rev-vdW-DF2": {"bonded": "N to 3 W (×2)", "bonds_to_the_slab_Å": {"N1–W(s)": [2.06, 2.22, 2.23], "N2–W(s)": [2.06, 2.22, 2.23]}, "own_bonds_Å": {"N1–N2": 1.34}, "bader_charge_e": -1.55, "bader_charges_e": {"N1": -0.78, "N2": -0.78}, "work_function_eV": {"clean": 5.02, "with_it": 5.05}, "d_band_centre_of_the_bonded_atoms_when_clean_eV": 0.0, "largest_move_of_a_slab_atom_Å": 0.08, "wavenumbers_cm-1": "188 313 334 370 418 1058", "poses_and_their_eV_above_it_on_the_structures_mesh": [["N to 3 W (×2)", 0.0], ["N to 2 W; N to 3 W", 0.52]], "structure_Å": "N1 0.00 0.00 1.34; N2 1.09 -0.78 1.33; W(s) -1.33 0.93 0.06; W(s) -0.41 -1.74 0.01; W(s) 1.50 0.96 0.01; W(s) 2.42 -1.71 0.06"}, "run_times": ["a search for a fragment's poses with the learned potential PET-MAD (66 atoms): 57 s on 16 vCPUs (AMD EPYC).", "relaxations with a learned potential, and not DFT (66 atoms): 3 s on one shared H100.", "rev-vdW-DF2 relaxation of a slab, 3 runs (64 to 66 atoms): 78 to 340 s each on 16 vCPUs (AMD EPYC, Intel Xeon).", "rev-vdW-DF2 single point on a slab, with a search for lower electronic states, 3 runs (64 to 66 atoms): 35 to 401 s each on 16 vCPUs (AMD EPYC).", "r²SCAN+rVV10 single point on a slab, with a search for lower electronic states, 2 runs (64 to 66 atoms): 107 to 196 s each on 16 vCPUs (AMD EPYC, Intel Xeon).", "optB88-vdW single point on a slab, with a search for lower electronic states, 2 runs (64 to 66 atoms): 38 to 75 s each on 16 vCPUs (AMD EPYC).", "RPBE single point on a slab, with a search for lower electronic states, 2 runs (64 to 66 atoms): 36 to 81 s each on 16 vCPUs (AMD EPYC, Intel Xeon).", "rev-vdW-DF2 force constants of an adsorbate by finite differences in the DFT code (66 atoms): 246 s on 16 vCPUs (AMD EPYC)."]}